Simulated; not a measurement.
{"material": "amorphous Hf₅₈La₂₈Si₈Ba₆ oxynitride with 14% N", "nominal_atomic_percent": {"Ba": 2.24, "Hf": 21.62, "La": 10.44, "N": 8.78, "O": 53.94, "Si": 2.98}, "how_its_cells_were_made": "The learned potential PET-MAD-S 1.6 cooled 6 melts of about 101 atoms (starting temperature 4400 to 4500 K) at 97 to 99 K/ps, with its pressure corrected to DFT's, to 45% of their starting temperature, and then to 300 K in a few ps. VASP, in r²SCAN+rVV10 without spin, then relaxed each glass's atoms and volume at 0 K. Springs kept the hot anions from pairing. So fast a quench leaves more disorder than a real glass has, and the composition may really crystallise or unmix.", "cell": "Number 1 of 6. One cell's values scatter about the glass's.", "atoms_in_the_cell": {"Ba": 2, "Hf": 22, "La": 11, "N": 9, "O": 55, "Si": 3}, "structure": {"method": "A learned potential's quench, last relaxed in r²SCAN+rVV10 by our DFT code.", "cubic_cell_side_angstrom": 11.388, "positions_angstrom": {"Ba": [[8.72, 11.33, 6.7], [6.47, 1.06, 3.5]], "Hf": [[8.97, 3.06, 0.93], [10.56, 9.99, 10.13], [4.51, 10.77, 5.95], [7.97, 6.41, 2.06], [0.56, 4.2, 0.07], [2.99, 4.09, 8.77], [11.04, 4.89, 7.62], [10.27, 7.79, 4.68], [3.24, 10.12, 3.38], [8.89, 7.74, 7.71], [5.47, 6.28, 7.82], [8.08, 0.57, 10.46], [7.55, 9.96, 1.33], [2.31, 10.55, 0.28], [2.04, 7.14, 9.59], [2.68, 10.61, 8.48], [8.41, 3.94, 9.19], [0.05, 1.78, 9.82], [5.89, 9.56, 9.28], [4.05, 4.16, 5.27], [5.71, 4.44, 2.21], [9.94, 6.56, 10.84]], "La": [[2.43, 7.5, 5.89], [0.72, 4.59, 4.11], [2.49, 1.99, 2.33], [5.64, 2.22, 7.64], [7.76, 4.54, 5.22], [6.63, 7.99, 4.77], [1.65, 1.6, 5.93], [0.83, 7.69, 1.81], [4.9, 1.32, 11.19], [10.54, 11.08, 2.27], [4.65, 8.01, 1.11]], "N": [[3.67, 6.02, 8.97], [5.47, 5.78, 0.63], [0.64, 6.27, 10.9], [1.41, 3.36, 9.81], [7.67, 4.31, 1.99], [1.61, 8.78, 8.28], [7.92, 2.57, 10.66], [10.96, 2.22, 0.29], [9.12, 10.42, 0.14]], "O": [[1.28, 5.85, 8.0], [9.86, 3.93, 3.89], [6.14, 6.01, 3.52], [6.64, 5.06, 9.43], [8.53, 2.05, 5.04], [9.79, 0.42, 9.32], [4.42, 2.88, 9.47], [5.24, 9.86, 4.23], [6.51, 0.23, 9.27], [4.72, 2.68, 1.74], [2.82, 9.68, 5.38], [2.65, 1.13, 0.26], [8.28, 10.55, 3.04], [3.01, 5.65, 4.71], [1.43, 4.17, 1.83], [0.36, 9.69, 0.39], [5.66, 3.52, 4.25], [6.17, 0.45, 6.18], [4.83, 7.37, 6.3], [2.58, 3.09, 4.37], [1.66, 10.97, 2.33], [9.15, 1.78, 2.51], [9.87, 6.93, 1.44], [10.3, 3.21, 8.72], [5.87, 7.43, 9.66], [11.15, 1.53, 4.15], [3.81, 10.67, 10.11], [6.92, 0.47, 0.84], [4.48, 9.7, 7.77], [4.06, 10.45, 1.52], [10.72, 9.0, 3.17], [8.68, 6.65, 3.98], [2.95, 8.22, 2.83], [0.36, 3.64, 6.28], [6.14, 9.48, 11.24], [10.33, 9.55, 7.94], [10.2, 6.32, 6.42], [3.22, 3.29, 6.94], [9.72, 8.2, 9.77], [7.52, 9.18, 8.25], [3.45, 0.64, 7.26], [8.8, 8.69, 5.87], [0.27, 8.75, 5.89], [3.57, 0.58, 4.4], [1.09, 11.26, 9.86], [7.38, 6.6, 6.97], [7.76, 3.25, 7.51], [9.43, 5.78, 8.86], [0.9, 11.08, 7.17], [9.86, 4.56, 11.3], [2.67, 8.38, 11.17], [6.94, 8.17, 2.17], [5.46, 4.57, 6.76], [0.54, 6.8, 4.04], [7.86, 6.55, 11.25]], "Si": [[9.72, 2.31, 3.97], [6.38, 6.14, 10.64], [0.41, 9.51, 7.28]]}}, "density": {"method": "The volume that VASP's r²SCAN+rVV10 gave after the learned potential's quench.", "known_error": "It was 4% from the measured density (root mean square) in 45 oxide glasses and dense films.", "g_per_cm3": 7.67}, "thermal_conductivity": {"method": "Calculated by the harmonic theory of Allen and Feldman, in r²SCAN+rVV10 without spin, by our plane-wave PAW DFT code. That relaxed the cell's atoms again at its volume, to 0.003 eV/Å, and found its force constants by perturbation theory, at 500 eV and Γ. They were interpolated to 4×4×4 wavevectors, with the long-ranged forces of the Born charges. A mode's diffusivity sums its couplings to the others by the heat flux, and we gave that sum's delta function a Gaussian's standard deviation of 0.98 meV, which is four spacings of the lower half of the modes. The modes have Bose–Einstein statistics, and the structure is frozen at every temperature. Anharmonicity, the long free paths of sound waves, any electrons' heat and a film's interfaces are left out.", "known_error": "It usually reads low, and it failed its check on films. For about 55 bulk oxide glasses at room temperature, it gave a median 0.8 of the measured value, and 0.65 to 1.1 for eight in ten. About a quarter of those were measured as diffusivities, which we multiplied by our own heat capacities. For 19 oxide and nitride films the median was 0.8 too, but that range was 0.5 to 1.6, and it predicted the changes between one laboratory's films no better than assuming none. In–Zn and In–Ga–Zn oxides read 0.45 to 0.75, and no oxide of Hf or Zr could be checked. Other temperatures are nearly unchecked, and the cold values can be much lower still, as Si₃N₄'s was at 100 K.", "cautions": ["Some of these results are doubtful; see the notes after them."], "at_300_k_w_per_m_k": 0.686, "along_x_y_and_z_at_300_k_w_per_m_k": [0.693, 0.647, 0.718], "by_temperature_w_per_m_k": {"100 K": 0.378, "150 K": 0.497, "200 K": 0.583, "250 K": 0.644, "300 K": 0.686, "400 K": 0.738, "500 K": 0.766, "600 K": 0.783}, "notes_on_the_results": {"cautions": ["In this cell, some interpolated modes away from Γ are imaginary, and are left out."]}}, "dielectric_response": {"method": "Perturbation theory in r²SCAN+rVV10 by our DFT code, on a shifted 2×2×2 mesh, with the ions' part from the harmonic modes at Γ. One soft mode can dominate that part in a cell.", "known_error": "These weren't themselves checked against measurements. In 356 oxide cells both constants were a median 2% above those of a method in VASP, whose static constant erred by about 25% against measured oxides. That one was 1.6 to 1.8 times too high for five of nine films with much La or Zr, and only 0.4 to 0.6 of the four highest measured constants, those of Nb₂O₅, SrTa₂O₆, LaLuO₃ and a bismuth borate.", "electronic_dielectric_constant": 4.36, "static_dielectric_constant": 20.2, "mean_born_charges_e": {"Ba": 2.88, "Hf": 4.59, "La": 4.25, "N": -2.88, "O": -2.5, "Si": 3.26}}, "run_times": ["r²SCAN+rVV10 relaxation, perturbation theory with a field and Allen–Feldman sums in our DFT code (102 atoms): 852 s on 16 vCPUs (AMD EPYC)."]}